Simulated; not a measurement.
{"formula": "CaZr4Se8", "space_group": "R-3m", "property": "Bader charges", "method": {"name": "r²SCAN+rVV10, with Bader's analysis of the density", "program": "our DFT code", "known_error": "In our tests on over 100 crystals, our DFT code's and VASP's mean charges of an element differed by 0.01 e in the median, and by about 0.3 e at most, in perchlorates, where our DFT code's match a calculation with all the electrons."}, "notes": ["Sites are numbered by element in the order of the structure's list, and are given only where an element's atoms differ by 0.05 e or more.", "A Bader charge is not an oxidation state: in a salt it's usually smaller, and in an alloy it also counts how the atoms share the space.", "Our own script averages the atoms' charges, and gives any maximum of the density on a bond between two like atoms of a non-metal or metalloid to those atoms.", "Electrons between the atoms, as in an electride, count as an atom's unless the density has a maximum there."], "values": {"mean_charges_e": {"Ca": 1.48, "Zr": 1.93, "Se": -1.15}, "charges_of_unlike_sites_e": {"Se1": -1.07, "Se2": -1.18}, "mean_basin_volumes_Å3": {"Ca": 13.4, "Zr": 13.7, "Se": 33.4}}, "structure": {"cell": {"a": 7.549, "c": 20.448}, "sites": [["Ca", "3a", 0, 0, 0], ["Zr", "3b", 0, 0, 0.5], ["Zr", "9d", 0.5, 0, 0.5], ["Se", "6c", 0, 0, 0.2442], ["Se", "18h", 0.1636, 0.8364, 0.579]], "relaxed_in": "r²SCAN+rVV10", "starting_structure": "a calculated one from the Alexandria database"}, "ground_state": {"method": "r²SCAN+rVV10", "program": "our DFT code", "energy_above_hull_meV_per_atom": 7, "magnetic_order": "none"}, "run_times": {"this_property": ["Our DFT code, r²SCAN+rVV10 single point with Bader charges (13 atoms, 320 k-points): 17 s on 16 vCPUs (AMD EPYC)."]}}